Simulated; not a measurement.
{"formula": "Cs2AgHgCl5", "space_group": "Cmc2_1", "property": "relaxed structure and formation energy", "method": {"name": "r²SCAN+rVV10", "program": "dft"}, "notes": ["A learned potential took the relaxation's first steps, and DFT finished it. No distortion of lower symmetry was looked for, except any that an order of spins or orbitals brings, so the crystal may be unstable against one.", "The values with spin–orbit coupling rest on a further run, with no atom moved. All the others leave it out.", "The hull is built from a list of measured and predicted phases of these elements, in the same method. Most of those were relaxed by a learned potential and then loosely by DFT, which in a few left the potential's cell as it was.", "In our tests the cohesive energies of 22 transition metals missed by 0.4 eV per atom on average, and a compound carries its elements' errors in proportion.", "A label such as Cs1 counts that element's sites, in the structure's order.", "The formation energy is relative to bcc Cs, fcc Ag, solid Hg and Cl₂ molecules.", "Our list of phases has no other structure of this formula, so none was compared.", "r²SCAN+rVV10 puts Cu's and Ag's filled d levels too high, so such a compound's gap is typically 1 to 2 eV too narrow, and can close."], "values": {"formation_energy_eV_per_atom": -1.47, "energy_above_hull_meV_per_atom": 39, "cohesive_energy_eV_per_atom": 2.81, "band_gap_eV": 2.14, "gap_is_direct": true, "least_direct_gap_eV": 2.14, "density_g_per_cm3": 4.41, "volume_Å3_per_atom": 31.47, "magnetic_order": "none", "formation_energy_with_spin_orbit_eV_per_atom": -1.465, "band_gap_with_spin_orbit_eV": 2.1, "least_direct_gap_with_spin_orbit_eV": 2.1, "dimensions_of_bonding": 3, "is_polar": true, "nearest_neighbours_Å": {"Ag–Cl": 2.47, "Hg–Cl": 2.5, "Cs–Cl": 3.35}, "neighbours": {"Cs1": "8 Cl (7 at 3.37 to 3.60 and 1 at 4.27 Å) and 2 Ag at 4.09 Å [1 more Cl at 4.70 Å]", "Cs2": "8 Cl at 3.35 to 3.73 Å", "Ag": "4 Cl (1 at 2.47, 2 at 2.59 and 1 at 2.75 Å) [AgCl₄, with angles of 91, 101, 114 and 122°]", "Hg": "6 Cl at 2.50 to 2.88 Å [HgCl₆ octahedron, uneven bonds, angles 80 to 103°]", "Cl1": "2 Ag at 2.59 Å, 1 Hg at 2.60 Å and 2 Cs at 3.73 and 4.27 Å", "Cl2": "2 Hg at 2.77 Å (103° apart) and 3 Cs (1 at 3.41 and 2 at 3.42 Å)", "Cl3": "1 Ag at 2.75 Å, 2 Hg at 2.88 Å and 3 Cs (1 at 3.50 and 2 at 3.60 Å)", "Cl4": "1 Hg at 2.50 Å and 4 Cs (2 at 3.46 and 2 at 3.51 Å)", "Cl5": "1 Ag at 2.47 Å and 4 Cs (2 at 3.35 and 2 at 3.37 Å)"}, "shortest_distances_of_other_pairs_Å": {"Ag–Hg": 3.82}, "lowest_mixture_of_other_formulas": [{"formula": "CsHgCl3", "space_group": "P3_2", "share_of_atoms": 0.556, "formation_energy_eV_per_atom": -1.502, "structure_is_from": "the Materials Project"}, {"formula": "CsAgCl2", "space_group": "Cmcm", "share_of_atoms": 0.444, "formation_energy_eV_per_atom": -1.518, "structure_is_from": "the Materials Project"}], "energy_above_that_mixture_meV_per_atom": 39}, "structure": {"cell": {"a": 4.335, "b": 19.416, "c": 13.459}, "sites": [["Cs", "4a", 0, 0.1149, 0], ["Cs", "4a", 0, 0.1348, 0.3902], ["Ag", "4a", 0, 0.4431, 0.256], ["Hg", "4a", 0, 0.21, 0.6788], ["Cl", "4a", 0, 0.0773, 0.655], ["Cl", "4a", 0, 0.2868, 0.0505], ["Cl", "4a", 0, 0.3082, 0.3178], ["Cl", "4a", 0, 0.3385, 0.6936], ["Cl", "4a", 0, 0.4952, 0.9162]], "relaxed_in": "r²SCAN+rVV10", "before_relaxation": {"source": "a calculated one from the Alexandria database", "space_group": "Cmc2_1", "cell": {"a": 4.429, "b": 20.152, "c": 13.976}, "sites": [["Cs", "4a", 0, 0.1204, 0], ["Cs", "4a", 0, 0.1314, 0.3956], ["Ag", "4a", 0, 0.4349, 0.2665], ["Hg", "4a", 0, 0.2141, 0.6822], ["Cl", "4a", 0, 0.085, 0.6698], ["Cl", "4a", 0, 0.2874, 0.0542], ["Cl", "4a", 0, 0.3023, 0.32], ["Cl", "4a", 0, 0.3388, 0.6958], ["Cl", "4a", 0, 0.4997, 0.9175]]}}, "notes_on_the_results": {"notes": ["Through its 4 Cl, Ag shares edges with 2 Hg, and corners with 2 Ag (Ag–Cl–Ag 114°). Through its 6 Cl, Hg shares edges with 2 Ag and 2 Hg. That count leaves out Cs.", "No moments survive from a start with parallel spins.", "The band gap is direct, at Γ. The valence bands are as high at the zone-boundary point k = (0, 1, 0), to within 0.01 eV. Here k is in the reciprocal axes of the conventional cell."], "on_the_method": {"known_error": "On compounds with a large volume per atom in our tests, it missed measured formation enthalpies by 0.06 eV per atom and volumes by 1.7% on average. Its competing phases and elements may have used any of our builds. Put on one zero, their energies agreed within 0.13 meV per atom in nine of ten, but about one magnetic run in fifty ended in another state."}}, "run_times": {"relaxation_and_ground_state": ["The learned potential PET-MAD, first guess at the structure, which DFT may not use (18 atoms): 12 s on 4 vCPUs (AMD EPYC).", "r²SCAN+rVV10 single point, 2 runs (18 atoms): 18 s (10 k-points) and 46 s (20 k-points, spin-polarised) on 4 vCPUs (Intel Xeon).", "r²SCAN+rVV10 single point (18 atoms, 80 k-points): 27 s on 16 vCPUs (Intel Xeon).", "r²SCAN+rVV10 relaxation (18 atoms, 20 k-points, 7 steps): 23 s on 16 vCPUs (Intel Xeon).", "r²SCAN+rVV10 single point with band energies, 2 runs (18 atoms, 20 k-points): 6 s (bands at 10 k-points) and 39 s (bands at 54 k-points) on 16 vCPUs.", "r²SCAN+rVV10+SOC single point with band energies (18 atoms, 10 k-points, bands at 9 k-points): 30 s on 16 vCPUs (Intel Xeon).", "Together these used 38 vCPU-minutes."]}}